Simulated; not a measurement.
{"formula": "GeSb4S7", "space_group": "P2_1/m", "property": "surface energy and band edges", "of": {"face": "(1 0 1)", "termination": "half a plane of S, with half a plane of S at 1.22 Å and SbS at 1.67 Å beneath it as cut"}, "method": {"name": "r²SCAN+rVV10 on a slab, with HSE06 for the band edges that are marked so", "program": "dft", "known_error": "In our tests on ten faces, ionisation energies were on average 0.4 eV off in HSE06 and 0.8 in r²SCAN, and up to 1.1 and 1.7 too low (MgO), and seven faces' affinities 0.3 and 0.4 eV off on average, and up to 0.9 and 1.2; the surface energy is untested."}, "notes": ["Layers, chains or molecules can stay where the learned potential left them, with forces under the limit, so the outer atoms' moves are unsure.", "The cut isn't flat, but goes round some atoms.", "The cut breaks only long contacts, 2.6 Sb–S (3.19 Å) per nm², for the two new faces together.", "The slab is bare and stoichiometric. A learned potential (PET-OMat) chose its cut and starting positions, from which r²SCAN+rVV10 relaxed it, with its middle held. A reconstruction may have been missed.", "The values leave out spin–orbit coupling.", "The remaining notes are on the crystal's structure and ground state.", "The gap in r²SCAN+rVV10 is typically 20 to 30% too narrow, by our tests."], "caution": "The crystal's structure or ground state is in some doubt; see the notes after the results.", "structure": {"cell": {"a": 11.343, "b": 3.814, "c": 13.97, "beta": 104.97}, "sites": [["Ge", "2e", 0.1377, 0.25, 0.2924], ["Sb", "2e", 0.4245, 0.25, 0.8759], ["Sb", "2e", 0.555, 0.25, 0.613], ["Sb", "2e", 0.8378, 0.25, 0.0272], ["Sb", "2e", 0.8479, 0.25, 0.4515], ["S", "2e", 0.0099, 0.25, 0.6088], ["S", "2e", 0.026, 0.25, 0.8923], ["S", "2e", 0.261, 0.25, 0.4617], ["S", "2e", 0.3926, 0.25, 0.0434], ["S", "2e", 0.5409, 0.25, 0.3172], ["S", "2e", 0.7386, 0.25, 0.7524], ["S", "2e", 0.7467, 0.25, 0.1744]], "relaxed_in": "r²SCAN+rVV10", "starting_structure": "a guess, made by putting other elements into another crystal's structure, and relaxing or resizing it with learned potentials", "slab": {"atoms": 72, "thickness_A": 22.8, "surface_cell": {"a": 3.81, "b": 20.14, "gamma": 90.0}}}, "values": {"surface_energy_J_per_m2": 0.26, "ionisation_energy_eV": 5.74, "electron_affinity_eV": 4.5, "ionisation_energy_hse06_eV": 5.96, "electron_affinity_hse06_eV": 4.34, "gap_at_face_eV": 1.24, "tensile_surface_stress_averaged_over_directions_N_per_m": 0.1, "outer_atoms_move_out_from_slab_middle_A": {"S": -0.07}}, "ground_state": {"method": "r²SCAN+rVV10", "program": "dft", "energy_above_hull_meV_per_atom": 25, "magnetic_order": "none"}, "notes_on_the_results": {"notes": ["The remaining notes are on the crystal's structure and ground state.", "Learned potentials relaxed some other structures of this formula and put them higher, and DFT didn't calculate them, so one may still be lower."]}, "run_times": {"this_property": ["The learned potential PET-OMat, first guess at the structure, which DFT may not use (24 atoms): 10 s on 4 vCPUs (AMD EPYC).", "The learned potential PET-OMat, screening and relaxations of candidate slabs, 3 runs (at most 128 atoms): from 2.1 min (1 face) to 8.4 min (13 faces) on 16 vCPUs (AMD EPYC), summing to 13 min.", "r²SCAN+rVV10 single point, 12 runs: from 6 s (24 atoms, 24 k-points) to 2.7 min (120 atoms, 6 k-points, cell with vacuum) on 16 vCPUs, summing to 7.6 min.", "r²SCAN+rVV10 single point (24 atoms, 8 k-points, cell with vacuum): 19 s on 4 vCPUs (AMD EPYC).", "r²SCAN+rVV10 relaxation in a fixed cell, 6 runs (cell with vacuum): from 21 s (48 atoms, 5 k-points, 8 steps) to 3.3 min (72 atoms, 5 k-points, 10 steps) on 16 vCPUs, summing to 7.7 min.", "r²SCAN+rVV10 single point with band energies, 4 runs: from 6 s (24 atoms, 30 k-points, bands at 1 k-point) to 5.4 min (120 atoms, 6 k-points, bands at 15 k-points, cell with vacuum) on 16 vCPUs, summing to 7.6 min.", "r²SCAN+rVV10 single point with band energies (24 atoms, 18 k-points, bands at 1 k-point): 28 s on 4 vCPUs (Intel Xeon).", "HSE06 single point with band energies (24 atoms, 30 k-points, bands at 4 k-points): 39 s on 32 vCPUs (AMD EPYC).", "HSE06 single point, 3 runs (cell with vacuum): from 59 s (48 atoms, 4 k-points) to 13 min (72 atoms, 4 k-points) on 16 vCPUs, summing to 15 min.", "Together these used 14 vCPU-hours.", "These runs were for 3 cuts of its faces together."]}}